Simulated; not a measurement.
{"formula": "In5GaF8", "space_group": "I-4", "property": "piezoelectric response", "method": {"name": "r²SCAN, from the Berry phases and stresses of strained cells, the Born charges and the vibrations at Γ, at 0 K", "program": "dft", "known_error": "In our tests of r²SCAN on three crystals like wurtzite, d₃₃ was 2 to 20% from the measured one, and a soft crystal's coefficients, or those whose electrons' and atoms' parts largely cancel, can be much further off."}, "notes": ["The remaining notes are on the crystal's structure and ground state.", "The gap of a halide in r²SCAN is typically 25 to 35% too narrow, by our tests."], "structure": {"cell": {"a": 7.323, "c": 10.393}, "sites": [["In", "2a", 0, 0, 0], ["In", "8g", 0.0167, 0.2429, 0.6229], ["Ga", "2c", 0, 0.5, 0.25], ["F", "8g", 0.0144, 0.3103, 0.8444], ["F", "8g", 0.0713, 0.313, 0.1532]], "relaxed_in": "r²SCAN", "starting_structure": "a calculated one from the Alexandria database"}, "values": {"largest_longitudinal_e_C_per_m2": null, "largest_longitudinal_d_pC_per_N": null, "largest_shear_d_pC_per_N": null, "size_of_hydrostatic_d_pC_per_N": null, "largest_longitudinal_g_mV_m_per_N": null, "largest_thickness_coupling_k2_percent": null, "largest_shear_thickness_coupling_k2_percent": null, "largest_clamped_film_e31f_C_per_m2": null, "largest_harvesting_figure_GPa": null, "e_C_per_m2": null, "d_pC_per_N": null}, "ground_state": {"method": "r²SCAN", "program": "dft", "energy_above_hull_meV_per_atom": 87, "magnetic_order": "none"}, "notes_on_the_results": {"notes": ["No reliable coefficients were found. A vibration at Γ is imaginary, at 28i cm⁻¹, so in r²SCAN the crystal would distort, unless zero-point motion or heat holds it. The response to a strain is given only at a minimum. That vibration's kinetic energy is 67% F and 29% In."]}, "run_times": {"this_property": ["r²SCAN DFPT Γ-point phonons, permittivity and Born charges with their ground state (14 atoms, 4×4×4 k-mesh, further k-points of its own for the field's response): 2.4 min on 16 vCPUs (AMD EPYC)."]}}